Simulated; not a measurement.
{"formula": "WSe2", "space_group": "R3m", "property": "point defect", "of": {"defect": "N on Se's site", "site": ["Se", "3a", 0, 0, 0.2491]}, "method": {"name": "HSE06 supercell at one k-point, with the atoms held where r²SCAN+rVV10 left them after a search in PBEsol, and corrected for its size", "program": "VASP 6.6.1, with our DFT code for the band gap and the permittivities, our DFT code for the step to the valence-band top, and pydefect 0.10.1 for the correction", "known_error": "Only two deep acceptors' levels were checked, which were 0.06 and 0.13 eV deeper than measured. Any check of this hybrid's levels against measurement, here or in the notes, used r²SCAN's step from the supercell's highest filled level to the valence-band top. None was repeated with the hybrid's own step, which is used here. That step is calculated in our DFT code, and is taken to be the same in VASP."}, "notes": ["Only the nearest neighbours are listed, so longer bonds may be left out.", "The remaining notes are on the crystal's structure and ground state.", "The gap in r²SCAN+rVV10 is typically 20 to 30% too narrow, by our tests.", "With spin–orbit coupling a gap in r²SCAN+rVV10 is usually too narrow, so it needn't be nearer the real one than the gap without."], "caution": "Some of these results are doubtful; see the notes after them.", "structure": {"cell": {"a": 3.302, "c": 19.741}, "sites": [["W", "3a", 0, 0, 0], ["Se", "3a", 0, 0, 0.2491], ["Se", "3a", 0, 0, 0.4177]], "relaxed_in": "r²SCAN+rVV10", "starting_structure": "a calculated one from the Alexandria database"}, "values": {"host_band_gap_eV": 1.54, "stable_charges": [0, -1], "transition_levels": [{"charges": "0/-1", "above_valence_band_eV": null, "below_conduction_band_eV": null}]}, "ground_state": {"method": "r²SCAN+rVV10", "program": "our DFT code", "energy_above_hull_meV_per_atom": 0, "magnetic_order": "none"}, "notes_on_the_results": {"notes": ["Charges from +1 to −1 were calculated, in a supercell of 48 atoms whose images lie 10.1 Å apart. There, at one mean-value k-point, away from Γ, VASP relaxed nine defect structures with PBEsol, and then, with r²SCAN+rVV10, the best at each charge that the defect held. A relaxation stops, often at its first step in the second functional, once it is predicted to gain under 4 meV more in the first or 8 meV in the second, and that gain is counted. One that runs out of steps may have up to 50 meV left. The size correction (after Kumagai and Oba) uses a static permittivity of 6.3 to 14.6 by axis. Of two sites it is on the one that is lowest at a charge of −1, by 0.01 eV in PBEsol. Its other charges were started only there, and on another site its levels may differ.", "VASP then ran HSE06 on three of the defect's structures and on the perfect cell, with the atoms held. Those are the states that were stable in r²SCAN or might become so, and the hybrid hasn't tested any other charge. The valence-band top is the perfect cell's highest level, moved by HSE06's own step from its k-point to the true top, and the gap of 1.5 eV is HSE06's by our DFT code. These values leave out spin–orbit coupling, which narrows the ground state's gap by 0.15 eV. The step from the perfect cell's highest filled level to the valence-band top is 0.49 eV, by two HSE06 runs in our DFT code on r²SCAN+rVV10's structures: the perfect supercell at its one k-point, and the crystal's own cell on a k-mesh. Having only one k-point shifts that level, usually downwards through the exact exchange, and counting the step from it cancels that error.", "A carrier that is widely spread in r²SCAN isn't shown to be localised in the hybrid. In so small a cell its exchange with itself and the size correction then make its level too deep, so that isn't settled. In our tests such acceptors came out 0.15 to 0.35 eV deeper than measured.", "As the Fermi level rises through the gap, the defect's charge goes from 0 to −1. (0/−1) isn't settled, and came out 0.36 eV above the valence-band top and 1.18 eV below the conduction-band bottom. No positive state was found to be stable in the gap (though the crossing (+1/0) lies only 0.11 eV inside the valence band).", "At a charge of −1, it has 3 W at 2.02 Å, where Se had 3 W at 2.53 Å, and lies 0.7 Å off the site. At a charge of 0, with one unpaired electron, it has 3 W at 2.01 Å, where Se had 3 W at 2.53 Å, and lies 0.8 Å off the site."]}, "run_times": {"this_property": ["Our DFT code, r²SCAN single point, 2 runs (3 atoms): 5 s (196 k-points) and 8 s (722 k-points) on 4 vCPUs (AMD EPYC).", "Our DFT code, r²SCAN single point with band energies, 4 runs (3 atoms): from 5 s (196 k-points, bands at 26 k-points) to 8 s (196 k-points, bands at 112 k-points) on 4 vCPUs (AMD EPYC), summing to 24 s.", "Our DFT code, HSE06 single point with band energies (3 atoms, 256 k-points, bands at 4 k-points): 21 s on 16 vCPUs (AMD EPYC).", "Our DFT code, r²SCAN DFPT Γ-point phonons, permittivity and Born charges with their ground state (3 atoms, 256 k-points, further k-points of its own for the field's response): 15 s on 4 vCPUs (AMD EPYC).", "pydefect, finite-size charge corrections, 11 runs: 2 to 3 s each on 4 vCPUs, summing to 25 s.", "Our DFT code, HSE06 single point of the perfect supercell for the step to the valence-band top (48 atoms, 1 k-point): 23 s on 16 vCPUs (Intel Xeon).", "Our DFT code, HSE06 single point with band edges for the step to the valence-band top (3 atoms, 324 k-points): 14 s on 16 vCPUs (Intel Xeon).", "Its runs, timed or not, include those on the perfect crystal, and the semilocal search for the defect's structures."]}}